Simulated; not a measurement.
{"formula": "BaPdHfSe3", "space_group": "Cmcm", "property": "band gap", "method": {"name": "HSE06, without phonons or spin–orbit coupling, but for the values that name the coupling", "program": "dft", "known_error": "In our tests on nine compounds of Pd, Pt or Ir without moments, none an oxide, fluoride or chloride, HSE06 missed the measured gap by 0.3 eV on average, either way."}, "notes": ["The change that spin–orbit coupling makes to the gap is from HSE06 made self-consistent with it.", "Coordinates of k are in the reciprocal axes of the conventional cell."], "structure": {"cell": {"a": 4.011, "b": 14.12, "c": 10.19}, "sites": [["Ba", "4c", 0, 0.2482, 0.25], ["Pd", "4c", 0, 0.5396, 0.25], ["Hf", "4a", 0, 0, 0], ["Se", "4c", 0, 0.9271, 0.25], ["Se", "8f", 0, 0.369, 0.5388]], "relaxed_in": "r²SCAN", "starting_structure": "a calculated one from the Alexandria database"}, "values": {"band_gap_eV": 0.48, "gap_type": "indirect", "valence_top_at": "Γ", "conduction_bottom_at": "zone-boundary point k = (0, 1, 0)", "least_direct_gap_eV": 0.51, "least_direct_gap_at": "Γ", "band_gap_with_spin_orbit_eV": 0.45, "least_direct_gap_with_spin_orbit_eV": 0.48}, "ground_state": {"method": "r²SCAN", "program": "dft", "energy_above_hull_meV_per_atom": 98, "band_gap_eV": 0.11, "band_gap_with_spin_orbit_eV": 0.1, "magnetic_order": "none"}, "notes_on_the_results": {"notes": ["The coupling changes the ground state's gap by at most a third, and on average narrows its direct gaps by under a third of the least one, so the bands are taken not to be inverted by it."]}, "run_times": {"this_property": ["HSE06 single point with band energies, 6 runs (12 atoms): from 17 s (20 k-points, bands at 4 k-points) to 82 s (81 k-points, bands at 5 k-points) on 16 vCPUs (Intel Xeon), summing to 4.2 min.", "HSE06 single point, 3 runs (12 atoms): from 19 s (20 k-points) to 45 s (81 k-points) on 16 vCPUs (Intel Xeon), summing to 95 s.", "HSE06+SOC single point (12 atoms, 48 k-points): 3.9 min on 32 vCPUs (Intel Xeon).", "HSE06+SOC single point with band energies (12 atoms, 48 k-points, bands at 4 k-points): 4.8 min on 32 vCPUs (Intel Xeon).", "Together these used 6.2 vCPU-hours."]}}